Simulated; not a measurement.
{"formula": "Sc3Pd2Ga", "space_group": "P4/mmm", "property": "plasma frequency and Fermi velocity", "method": {"name": "r²SCAN", "program": "The DFT code and BoltzTraP2 26.3.1", "known_error": "In our tests on 28 metals, its plasma frequencies missed the measured ones by 13% in the median and were mostly too high, most of all in the magnets Fe and FeSn, at 1.7 and 2.6 times the measured."}, "notes": ["BoltzTraP2 interpolated the bands from 462 irreducible k-points. The sums over the Fermi surface are at 300 K, without spin–orbit coupling. The plasma frequency is Drude's, unscreened. All electrons are taken to have one mean free path λ, which isn't calculated. Correlations that make electrons heavier are left out."], "structure": {"cell": {"a": 3.298, "c": 10.03}, "sites": [["Sc", "1a", 0, 0, 0], ["Sc", "2g", 0, 0, 0.3275], ["Pd", "2h", 0.5, 0.5, 0.1683], ["Ga", "1d", 0.5, 0.5, 0.5]], "relaxed_in": "r²SCAN", "starting_structure": "a calculated one from the Alexandria database"}, "values": {"plasma_frequency_eV": 4.94, "rms_fermi_velocity_1e5_m_per_s": 5.26, "resistivity_times_mean_free_path_1e-16_ohm_m2": 11.4, "lowest_plasma_frequency_eV": 4.03, "highest_plasma_frequency_eV": 5.34, "resistivity_times_mean_free_path_along_best_axis_1e-16_ohm_m2": 10.0, "resistivity_times_mean_free_path_along_worst_axis_1e-16_ohm_m2": 15.6}, "ground_state": {"method": "r²SCAN", "program": "dft", "energy_above_hull_meV_per_atom": 4, "magnetic_order": "none"}, "notes_on_the_results": {"notes": ["The plasma frequency is 5.34 eV in the ab plane and 4.03 along c, with a root mean square of 4.94. On their own k-mesh, these sums have 0.61 states per eV and atom at the Fermi level.", "The resistivity times λ is 10.0 × 10⁻¹⁶ Ω m² in the ab plane and 15.6 along c, with a harmonic mean of 11.4."]}, "run_times": {"this_property": ["r²SCAN single point with band energies, 4 runs (6 atoms, 392 k-points): from 12 s (bands at 84 k-points) to 26 s (bands at 320 k-points) on 4 vCPUs (AMD EPYC), summing to 77 s.", "r²SCAN single point with band energies (6 atoms, 392 k-points, bands at 462 k-points): 9 s on 16 vCPUs (AMD EPYC).", "BoltzTraP2, band interpolation and Boltzmann transport, 3 runs (6 atoms, 5 bands): from 6 s (84 irreducible k-points) to 11 s (462 irreducible k-points) on 4 vCPUs (AMD EPYC), summing to 24 s.", "Together these used 9.1 vCPU-minutes."]}}